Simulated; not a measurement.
{"series": "Ions by the loss of Cl from MoEtClₙ, in the gas", "what_changes": "the number of Cl ligands, n", "about": "These values are gathered from the members' own records, and the series may have further members that aren't given here. A pair of members is compared in the methods that have both. The methods disagree on it if two put it in opposite orders, each by more than any stated margin, and it's otherwise too close to tell if one is within that margin. Signs are counted likewise. A percentage is null where the mean size is within the margin. Agreement between methods doesn't show that they're right.", "quantities": [{"quantity": "the threshold at 0 K of dissociative attachment, with the electron on what is lost, in eV", "methods_and_checks": ["A threshold is the least energy that an electron has to bring for the parts at rest, with no barrier or resonance calculated, and a negative one means that the step gives out energy. Single points in PySCF, in a triple-zeta basis with diffuse functions (quadruple zeta for CCSD(T)), on ωB97X-D3(BJ) structures, with a shared spin–orbit shift and, unless the value is vertical, zero-point energy. A member may never have been made. Each ion has the lowest form that any start reached. Other isomers weren't searched for, and may lie lower. Thresholds of attachment aren't checked against measurements."], "members": [{"member": "e⁻ + MoEtCl → MoEt + Cl⁻", "note": "MoEtCl has 1 further Mo–H contact at a bonding distance (2.01 Å).", "ωB97M-V": 0.9, "PBE0-D3(BJ)": 0.86, "r²SCAN-D4": 0.83, "B2GP-PLYP-D3(BJ)": 0.94, "CCSD(T)": 0.9}, {"member": "e⁻ + MoEtCl3 → MoEtCl2 + Cl⁻", "note": "MoEtCl2 has 1 further Mo–H contact at a bonding distance (2.10 Å).", "ωB97M-V": 0.12, "PBE0-D3(BJ)": 0.25, "r²SCAN-D4": 0.39, "B2GP-PLYP-D3(BJ)": 0.36, "CCSD(T)": 0.21}, {"member": "e⁻ + MoEtCl4 → MoEtCl3 + Cl⁻", "ωB97M-V": -1.53, "PBE0-D3(BJ)": -1.36, "r²SCAN-D4": -1.24, "B2GP-PLYP-D3(BJ)": -1.24, "CCSD(T)": -1.32}], "agreement": {"margin": 0.05, "all methods": {"on_each_member's_sign": {"agree": 3, "disagree": 0}, "on_each_pair's_order": {"agree": 3, "disagree": 0}}, "PBE0-D3(BJ) against ωB97M-V": {"on_each_member's_sign": {"agree": 3, "disagree": 0}, "on_each_pair's_order": {"agree": 3, "disagree": 0}, "mean_difference": 0.0867, "mean_absolute_difference_as_percent_of_the_mean_size": 13.3, "mean_absolute_difference_in_changes_between_members_as_percent_of_their_mean_size": 8.6}, "r²SCAN-D4 against ωB97M-V": {"on_each_member's_sign": {"agree": 3, "disagree": 0}, "on_each_pair's_order": {"agree": 3, "disagree": 0}, "mean_difference": 0.163, "mean_absolute_difference_as_percent_of_the_mean_size": 24.7, "mean_absolute_difference_in_changes_between_members_as_percent_of_their_mean_size": 14.8}, "B2GP-PLYP-D3(BJ) against ωB97M-V": {"on_each_member's_sign": {"agree": 3, "disagree": 0}, "on_each_pair's_order": {"agree": 3, "disagree": 0}, "mean_difference": 0.19, "mean_absolute_difference_as_percent_of_the_mean_size": 22.4, "mean_absolute_difference_in_changes_between_members_as_percent_of_their_mean_size": 10.3}, "CCSD(T) against ωB97M-V": {"on_each_member's_sign": {"agree": 3, "disagree": 0}, "on_each_pair's_order": {"agree": 3, "disagree": 0}, "mean_difference": 0.1, "mean_absolute_difference_as_percent_of_the_mean_size": 11.8, "mean_absolute_difference_in_changes_between_members_as_percent_of_their_mean_size": 8.6}}}, {"quantity": "the threshold at 0 K of dissociative ionisation, in eV", "methods_and_checks": ["A threshold is the least energy that an electron has to bring for the parts at rest, with no barrier or resonance calculated, and a negative one means that the step gives out energy. Single points in PySCF, in a triple-zeta basis with diffuse functions (quadruple zeta for CCSD(T)), on ωB97X-D3(BJ) structures, with a shared spin–orbit shift and, unless the value is vertical, zero-point energy. A member may never have been made. Each ion has the lowest form that any start reached. Other isomers weren't searched for, and may lie lower. The check that follows covers only the members that are marked as within it. On 16 measured thresholds of dissociative ionisation (of halomethanes, three hydrides and three carbonyls), ωB97M-V is off by a mean of 0.25 eV (2.1%), which passes the limit of 3% that was set beforehand, as do its trends."], "members": [{"member": "e⁻ + MoEtCl → MoEt⁺ (rearranged) + Cl + 2 e⁻", "note": "MoEtCl has 1 further Mo–H contact at a bonding distance (2.01 Å). MoEt⁺ has 1 new Mo–C contact at a bonding distance (2.40 Å) and 1 new Mo–H contact at a bonding distance (1.95 Å). So this value isn't comparable with an intact ion's.", "ωB97M-V": 10.99, "PBE0-D3(BJ)": 11.03, "r²SCAN-D4": 11.17, "B2GP-PLYP-D3(BJ)": 11.04, "CCSD(T)": 11.08}, {"member": "e⁻ + MoEtCl4 → MoEtCl3⁺ (rearranged) + Cl + 2 e⁻", "note": "MoEtCl3⁺ has 1 new Mo–H contact at a bonding distance (2.12 Å). So this value isn't comparable with an intact ion's.", "ωB97M-V": 10.29, "PBE0-D3(BJ)": 10.26, "r²SCAN-D4": 10.3, "B2GP-PLYP-D3(BJ)": 10.27, "CCSD(T)": 10.34}], "agreement": {"margin": 0.05, "all methods": {"on_each_member's_sign": {"agree": 2, "disagree": 0}, "on_each_pair's_order": {"agree": 1, "disagree": 0}}, "PBE0-D3(BJ) against ωB97M-V": {"on_each_member's_sign": {"agree": 2, "disagree": 0}, "on_each_pair's_order": {"agree": 1, "disagree": 0}, "mean_difference": 0.005, "mean_absolute_difference_as_percent_of_the_mean_size": 0.3, "mean_absolute_difference_in_changes_between_members_as_percent_of_their_mean_size": 10.0}, "r²SCAN-D4 against ωB97M-V": {"on_each_member's_sign": {"agree": 2, "disagree": 0}, "on_each_pair's_order": {"agree": 1, "disagree": 0}, "mean_difference": 0.095, "mean_absolute_difference_as_percent_of_the_mean_size": 0.9, "mean_absolute_difference_in_changes_between_members_as_percent_of_their_mean_size": 24.3}, "B2GP-PLYP-D3(BJ) against ωB97M-V": {"on_each_member's_sign": {"agree": 2, "disagree": 0}, "on_each_pair's_order": {"agree": 1, "disagree": 0}, "mean_difference": 0.015, "mean_absolute_difference_as_percent_of_the_mean_size": 0.3, "mean_absolute_difference_in_changes_between_members_as_percent_of_their_mean_size": 10.0}, "CCSD(T) against ωB97M-V": {"on_each_member's_sign": {"agree": 2, "disagree": 0}, "on_each_pair's_order": {"agree": 1, "disagree": 0}, "mean_difference": 0.07, "mean_absolute_difference_as_percent_of_the_mean_size": 0.7, "mean_absolute_difference_in_changes_between_members_as_percent_of_their_mean_size": 5.7}}}, {"quantity": "the threshold at 0 K of dissociative attachment, with the electron on what remains, in eV", "methods_and_checks": ["A threshold is the least energy that an electron has to bring for the parts at rest, with no barrier or resonance calculated, and a negative one means that the step gives out energy. Single points in PySCF, in a triple-zeta basis with diffuse functions (quadruple zeta for CCSD(T)), on ωB97X-D3(BJ) structures, with a shared spin–orbit shift and, unless the value is vertical, zero-point energy. A member may never have been made. Each ion has the lowest form that any start reached. Other isomers weren't searched for, and may lie lower. Thresholds of attachment aren't checked against measurements."], "members": [{"member": "e⁻ + MoEtCl → MoEt⁻ + Cl", "note": "MoEtCl has 1 further Mo–H contact at a bonding distance (2.01 Å). In the reference determinant of B2GP-PLYP-D3(BJ), MoEt⁻ is a mixture of spins (⟨S²⟩ is 6.59, against 6.00 for a pure quintet), which makes B2GP-PLYP-D3(BJ) less sure.", "ωB97M-V": 3.91, "PBE0-D3(BJ)": 4.05, "r²SCAN-D4": 4.07, "B2GP-PLYP-D3(BJ)": 4.01, "CCSD(T)": 3.8}, {"member": "e⁻ + MoEtCl4 → MoEtCl3⁻ + Cl", "note": "CCSD(T) is unsure, since its triples move it by 0.76 eV for this value.", "ωB97M-V": -0.35, "PBE0-D3(BJ)": -0.05, "r²SCAN-D4": 0.25, "B2GP-PLYP-D3(BJ)": 0.08, "CCSD(T)": -0.14}], "agreement": {"margin": 0.05, "all methods": {"on_each_member's_sign": {"agree": 1, "disagree": 1}, "on_each_pair's_order": {"agree": 1, "disagree": 0}}, "PBE0-D3(BJ) against ωB97M-V": {"on_each_member's_sign": {"agree": 1, "disagree": 0, "too_close_to_tell": 1}, "on_each_pair's_order": {"agree": 1, "disagree": 0}, "mean_difference": 0.22, "mean_absolute_difference_as_percent_of_the_mean_size": 10.3, "mean_absolute_difference_in_changes_between_members_as_percent_of_their_mean_size": 3.8}, "r²SCAN-D4 against ωB97M-V": {"on_each_member's_sign": {"agree": 1, "disagree": 1}, "on_each_pair's_order": {"agree": 1, "disagree": 0}, "mean_difference": 0.38, "mean_absolute_difference_as_percent_of_the_mean_size": 17.8, "mean_absolute_difference_in_changes_between_members_as_percent_of_their_mean_size": 10.3}, "B2GP-PLYP-D3(BJ) against ωB97M-V": {"on_each_member's_sign": {"agree": 1, "disagree": 1}, "on_each_pair's_order": {"agree": 1, "disagree": 0}, "mean_difference": 0.265, "mean_absolute_difference_as_percent_of_the_mean_size": 12.4, "mean_absolute_difference_in_changes_between_members_as_percent_of_their_mean_size": 7.7}, "CCSD(T) against ωB97M-V": {"on_each_member's_sign": {"agree": 2, "disagree": 0}, "on_each_pair's_order": {"agree": 1, "disagree": 0}, "mean_difference": 0.05, "mean_absolute_difference_as_percent_of_the_mean_size": 7.5, "mean_absolute_difference_in_changes_between_members_as_percent_of_their_mean_size": 7.5}}}]}